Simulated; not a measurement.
{"property": "capture of carriers at a defect's level", "host": "4H-SiC", "formula": "SiC", "space_group": "P6_3mc", "defect": "B on a site of Si next to Be on a site of Si", "symbol": "B_Si–Be_Si", "level": "(-1/-2)", "lies_on": "the hexagonal site of Si and the hexagonal site of Si", "series": ["Capture at the levels of B_Si–Be_Si in 4H-SiC", "Capture at the (-1/-2) level of B_Si in 4H-SiC, alone and with a neighbouring defect", "Capture at the (-1/-2) level of Be_Si in 4H-SiC, alone and with a neighbouring defect"], "method": "Every value is calculated by DFT, and not measured, in our plane-wave PAW DFT code. Each is under its method's name: the screened hybrid HSE06; DD-r²SCAN, which is r²SCAN with a share of 1/ε∞ = 0.151 of unscreened exact exchange; the middle-range hybrid HISS; or plain r²SCAN, whose gap is too narrow. The cell has 160 sites, on r²SCAN's lattice, with a shifted 2×2×2 k-mesh and smooth cutoffs centred on 390 eV (HSE06, DD-r²SCAN, HISS and r²SCAN). Each charge's start came from a search of many sites, shapes and spins in r²SCAN and HSE06, on an earlier build. HSE06 relaxed those starts. To find two states that a downhill path joins, one charge's structure is then given the other charge and relaxed. Each method relaxed both states at those spins, and followed each along the line through the minima, with closed shells kept unpolarised. Lower electronic states were searched for at both minima's structures, and not at the other points. The points take a looser SCF tolerance than the default, which moved a test's energy by under 0.2 meV. Where the carrier leaves its orbital on the defect, the difference of the two curves is extended as a straight line. Levels have Kumagai and Oba's correction (Phys. Rev. B 89, 195205), and count from that method's own band edges. The ions beyond the cell are added, as a second vibration that a point charge displaces, to the relaxation energies, Huang–Rhys factors, light, barriers and cross-sections. Cross-sections follow Alkauskas, Yan and Van de Walle (Phys. Rev. B 90, 075202), on each method's anharmonic curves. All take HSE06's electron–phonon coupling with the bands within 26 meV of the edge, uncorrected for the cell's charge, and a point charge's Sommerfeld factor at HSE06's harmonic mean mass. That analysis is by our own code. There is no spin–orbit coupling, dispersion term, vibrational entropy or narrowing of the gap by vibrations.", "lab_check": {"result": "This kind missed most of the marks that were set before it was compared with measurements. Only its levels passed. The figures are HSE06's, mostly for Si, Ge and GaN, and no gate oxide or silicon nitride was checked.", "levels": "Passed in HSE06 and DD-r²SCAN, and missed in the other two. 55 of 57 were found, and missed by 0.13 eV on average (10% of the gap), and by up to 0.67. DD-r²SCAN's missed by 0.13, HISS's by 0.18 and r²SCAN's by 0.28. Differences within a host missed by 0.14 eV, which is 90% of their mean size, though those over 0.2 eV had the right sign in 93% of pairs. The only three in oxides (Ga₂O₃ and ZnO) were all about 0.4 eV too shallow (34 to 71% of their depth). HSE06's gaps of GaN and AlN are 8% too narrow, and the other hybrids' 5 to 16% too wide. Oxides' gaps may be further off.", "relaxation_energies": "Missed. 20 were too large by 0.17 eV on average (53% of the measured mean), as an offset and not a factor, and the other hybrids' were larger still. In GaN about 0.07 eV of that comes from how the measured ones are defined. Changes within a host were good to 28%, and those over 0.1 eV had the right sign in 96% of pairs. Ten phonon energies were 37% too low, largely as they leave out the ions beyond the cell.", "light": "Missed. All 16 energies were too low, by 0.45 eV on average (17%; DD-r²SCAN's missed by 12% and HISS's by 11%) and by up to 1.3 in ZnO, though changes over 0.2 eV within a host all had the right sign. Ten widths in GaN were within 11% on average, but their order was unreliable.", "cross_sections": "Missed badly. 30 of 44 got a value. The 16 that release under three times their relaxation energy were off by a median factor of 10, and by up to 10⁵. The other 14 were off by a median factor of about 6,000, and by up to 10¹⁰ or more, nearly all too low, as were all 7 at attractive centres.", "barriers": "Missed. The cross-sections' own had a value for only 11, which missed by 0.02 eV on average, or as much as their size. Of the 16 classical barriers on the curves, 8 were under 0.1 eV, and the rest were 0.12 to 2.3 eV. So a high barrier or a small cross-section here doesn't show that the real capture is slow."}, "known_error": "A random sample, of 69 levels of 25 defects, was repeated in HSE06 in a cell about twice as large, at one k-point. In gaps over 2 eV the levels moved by 0.3% of the gap on average, the relaxation energies by 1.5% of their mean and the barriers by 5% of theirs. In narrower gaps those were 1.3%, 7% and 27%, the last mostly in a few cases. Cross-sections typically moved under twofold, but at worst by over 10⁵ (in Ge). By the later, fuller set of those repeats, about one in nine distances between the minima, and one in seven Huang–Rhys factors, moved by 10% or more. Searching 26 crossings in all coordinates changed their barriers by about 20% of their mean, and lowered 5 by over 0.1 eV. In a small cell, VASP's HSE06 repeated 172 sums of the two relaxation energies to 0.3% of their mean in the wider gaps, and to 0.5% in the narrower. In one more it ended in another electronic state, and was 55% higher. A barrier that rests on an extended curve is rough. Searching 61 defects again, with three times the random moves, found a lower state at 7 of their 183 stable charges (4%).", "definitions": "Q is the mass-weighted distance along the straight line from the higher charge's minimum (x = 0) to the lower's (x = 1). A charge's relaxation energy is its energy at the other's structure above its own minimum. Its phonon energy is from the cell's curvature along Q about that minimum, and its Huang–Rhys factor counts the phonons in its relaxation. A barrier on the curves is the least classical energy at which the two states meet, with the carrier at its band's edge. Tunnelling or a crossing off the line can make a real activation energy far lower, and a repulsive centre's field adds to it. Marcus's is (released − λ)²/4λ, for the mean relaxation energy λ, where the two are within twofold. A capture is inverted if it releases more than the final charge's relaxation energy. Light's energies are vertical ones, between the level and that band's edge. They're given where they lie in the gap and both charges keep the carrier on the defect, and don't show that it glows. A width is at half height, for a Gaussian. It takes one vibration along the line for all those in the cell, and so is narrower than they would give wherever soft and stiff ones both take part. A cross-section is for direct capture by many phonons alone, into one final structure, and is the coefficient over √(3kT/m), with the density-of-states mass. It leaves out capture through excited or hydrogen-like states, other vibrations, Auger capture and light, so a real one can be far larger. The carrier is taken to be in its band, though many oxides trap holes by themselves. A host's atom between the sites, with an empty site beside it, has sometimes just swung aside by about 1 Å, with its bonds whole. A small v is a vacancy.", "notes_with_values_in_HSE06_unless_they_name_another_method": ["Some of these results are doubtful; see the notes after them."], "band_gap_eV": {"HSE06": 3.14, "DD-r²SCAN": 3.5, "HISS": 3.68, "r²SCAN": 2.61}, "level_above_valence_band_eV": {"HSE06": 1.2, "DD-r²SCAN": 1.23, "HISS": 1.36, "r²SCAN": 0.85}, "distance_between_the_minima_u½Å": {"HSE06": 1.26, "DD-r²SCAN": 1.2, "HISS": 1.43, "r²SCAN": 0.95}, "longest_move_of_an_atom_Å": {"HSE06": 0.22, "DD-r²SCAN": 0.2, "HISS": 0.25, "r²SCAN": 0.16}, "part_of_each_relaxation_energy_from_ions_beyond_the_cell_eV": 0.09, "states": [{"charge": -1, "net_spin_μB": 0, "structure_in_HSE06": "One B lies on a 4-fold site of Si, with 4 C at 1.59 to 1.95 Å. Those two atoms are 3.32 Å apart.", "relaxation_energy_eV": {"HSE06": 0.46, "DD-r²SCAN": 0.44, "HISS": 0.57, "r²SCAN": 0.31}, "phonon_energy_meV": {"HSE06": 43, "DD-r²SCAN": 44, "HISS": 41, "r²SCAN": 46}, "Huang_Rhys_factor": {"HSE06": 9.4, "DD-r²SCAN": 8.7, "HISS": 12.0, "r²SCAN": 5.6}}, {"charge": -2, "net_spin_μB": 1, "structure_in_HSE06": "One Be lies on a 4-fold site of Si, with 4 C at 1.82 to 2.36 Å. Those two atoms are 3.27 Å apart.", "relaxation_energy_eV": {"HSE06": 0.7, "DD-r²SCAN": 0.67, "HISS": 0.92, "r²SCAN": 0.46}, "phonon_energy_meV": {"HSE06": 59, "DD-r²SCAN": 61, "HISS": 61, "r²SCAN": 60}, "Huang_Rhys_factor": {"HSE06": 11.0, "DD-r²SCAN": 10.0, "HISS": 14.0, "r²SCAN": 6.8}}], "electron_capture": {"reaction": "B_Si–Be_Si(-1) + e⁻ → B_Si–Be_Si(-2)", "centre": "repulsive", "energy_released_eV": {"HSE06": 1.94, "DD-r²SCAN": 2.27, "HISS": 2.32, "r²SCAN": 1.76}, "barrier_rests_on_an_extended_curve_in": "HISS", "Marcus's_barrier_eV": {"HSE06": 0.79, "DD-r²SCAN": 1.32, "HISS": 0.83, "r²SCAN": 1.23}, "emitted_light_eV": {"HSE06": 1.24, "DD-r²SCAN": 1.6, "HISS": 1.4, "r²SCAN": 1.3}, "its_width_at_0_K_eV": {"HSE06": 0.53, "DD-r²SCAN": 0.53, "HISS": 0.62, "r²SCAN": 0.45}, "absorbed_light_that_frees_the_carrier_eV": {"HSE06": 2.4, "DD-r²SCAN": 2.71, "HISS": 2.89, "r²SCAN": 2.07}, "direct_multiphonon_cross_section_at_300_K_cm²": {"HSE06": 3.1e-21, "DD-r²SCAN": 2.2e-23, "HISS": 5.5e-21, "r²SCAN": 5.9e-23}, "its_range_among_the_hybrids_in_decades": 2.4, "in_HSE06": {"coupling_eV_per_u½Å": 0.012, "coupling_taken_at": "B_Si–Be_Si(-2)", "Sommerfeld_factor_at_300_K": 0.014, "coefficient_at_300_K_cm³_per_s": 6.1e-14, "cross_section_cm²": {"150 K": 1.7e-22, "450 K": 2.4e-20}, "its_activation_energy_near_300_K_eV": 0.13}}, "hole_capture": {"reaction": "B_Si–Be_Si(-2) + h⁺ → B_Si–Be_Si(-1)", "centre": "attractive", "energy_released_eV": {"HSE06": 1.2, "DD-r²SCAN": 1.23, "HISS": 1.36, "r²SCAN": 0.85}, "barrier_rests_on_an_extended_curve_in": "HSE06", "Marcus's_barrier_eV": {"HSE06": 0.17, "DD-r²SCAN": 0.21, "HISS": 0.13, "r²SCAN": 0.14}, "emitted_light_eV": {"HSE06": 0.74, "DD-r²SCAN": 0.79, "HISS": 0.79, "r²SCAN": 0.54}, "its_width_at_0_K_eV": {"HSE06": 0.36, "DD-r²SCAN": 0.36, "HISS": 0.39, "r²SCAN": 0.32}, "absorbed_light_that_frees_the_carrier_eV": {"HSE06": 1.9, "DD-r²SCAN": 1.9, "HISS": 2.28, "r²SCAN": 1.31}, "doubts_on_the_cross_section": "An attractive centre often captures much faster through its hydrogen-like states.", "direct_multiphonon_cross_section_at_300_K_cm²": {"HSE06": 2.7e-15, "DD-r²SCAN": 1e-15, "HISS": 3.1e-15, "r²SCAN": 1.6e-14}, "its_range_among_the_hybrids_in_decades": 0.5, "in_HSE06": {"coupling_eV_per_u½Å": 0.11, "coupling_taken_at": "B_Si–Be_Si(-1)", "Sommerfeld_factor_at_300_K": 27.0, "coefficient_at_300_K_cm³_per_s": 2.5e-08, "cross_section_cm²": {"150 K": 4.1e-15, "450 K": 2.8e-15}, "its_activation_energy_near_300_K_eV": -0.01}}, "agreement_between_methods": {"the_level_lies": {"in the gap's lower half": "HSE06, DD-r²SCAN, HISS and r²SCAN"}, "the_lower_barrier_on_the_curves_is": {"the electron's": "HSE06, DD-r²SCAN and HISS", "the hole's": "r²SCAN"}, "the_electron's_capture_is": {"inverted": "HSE06, DD-r²SCAN, HISS and r²SCAN"}, "the_hole's_capture_is": {"inverted": "HSE06, DD-r²SCAN, HISS and r²SCAN"}, "range_of_λ_among_the_hybrids_as_percent_of_its_mean": 30}, "atoms_in_HSE06": {"orbital_that_takes_the_carrier": "By Löwdin's projections at x = 0.5 and one k-point, which can make like atoms differ, it has 50% on C1 (mostly p) and 12% on C7 (mostly p), and 4% on the half of the atoms that is furthest from the defect.", "columns": "atom | place at x = 0, in Å from the defect's middle | move to x = 1, in Å | moments at x = 0 and 1, in μB | Bader charges likewise", "nearest_atoms": ["B1 | 1.66 -0.04 -0.03 | 0.07 -0.10 -0.07 | 0.00 0.02 | 1.76 1.76", "Be1 | -1.66 0.04 0.03 | 0.12 -0.07 -0.05 | 0.00 0.06 | 1.66 1.65", "C1 | 0.69 -1.07 -0.76 | -0.22 0.03 0.03 | 0.00 0.49 | -1.95 -2.21", "C2 | 1.72 1.53 -0.68 | 0.00 -0.01 -0.01 | 0.00 0.01 | -2.70 -2.70", "C3 | 1.72 -0.13 1.68 | 0.01 -0.02 -0.01 | 0.00 0.01 | -2.70 -2.69", "C4 | -1.35 1.62 -0.73 | 0.00 0.01 0.00 | 0.00 0.03 | -2.89 -2.89", "C6 | -2.89 -1.03 -0.73 | 0.00 -0.01 0.00 | 0.00 0.02 | -2.89 -2.89", "C7 | 3.16 -1.05 -0.74 | 0.03 0.06 0.04 | 0.00 0.05 | -2.33 -2.65", "Si1 | 4.74 -0.13 -0.10 | 0.02 -0.01 -0.01 | 0.00 0.01 | 2.82 2.83", "Si2 | 0.24 -1.01 -2.63 | -0.04 0.00 0.04 | 0.00 0.04 | 2.84 2.85"]}, "curves_in_HSE06": {"columns": "x | Q in u½Å | the cell's energy in eV above its own minimum, of B_Si–Be_Si(-1) | of B_Si–Be_Si(-2). Brackets mark a point that the curve leaves out, as one charge's electrons are changing their state there or before it, and a dash one that wasn't obtained.", "points": ["-2.85 | -3.59 | 2.642 | –", "-2.11 | -2.66 | 1.413 | (4.024)", "-1.35 | -1.70 | 0.585 | 2.837", "-0.62 | -0.79 | 0.131 | 1.496", "0.00 | 0.00 | 0.000 | 0.609", "0.25 | 0.32 | 0.022 | 0.351", "0.50 | 0.63 | 0.091 | 0.160", "0.75 | 0.95 | 0.207 | 0.041", "1.00 | 1.26 | 0.372 | 0.000", "1.47 | 1.85 | 0.813 | 0.149", "1.93 | 2.44 | (1.422) | 0.608", "2.40 | 3.03 | (2.095) | 1.391", "2.95 | 3.72 | – | 2.435"]}, "host_crystal": {"primitive_cell_Å": ["3.0779 0.0000 0.0000", "-1.5390 2.6655 0.0000", "0.0000 0.0000 10.0772"], "supercell_matrix": [[0, 4, 0], [2, -1, -1], [-5, -2, 0]], "nearest_image_Å": 12.3, "means_over_directions_in_r²SCAN": {"optical_permittivity": 6.64, "static_permittivity": 10.0, "mean_longitudinal_optical_phonon_meV": 121}, "masses_of_one_band_and_valley_in_HSE06": {"electron": {"density_of_states": 0.35, "harmonic_mean": 0.34}, "hole": {"density_of_states": 1.6, "harmonic_mean": 0.68}}}, "notes_on_the_results": {"notes_with_values_in_HSE06_unless_they_name_another_method": ["In the search for starts this pair at -2 lay above its separated parts at every Fermi level, so there it isn't bound, and would last only while they can't move."]}, "run_times": ["HSE06 relaxation and search for lower electronic states in our DFT code, 3 runs (160 atoms): 22 to 36 s each on one H100.", "HSE06 in our DFT code: both charges' relaxations, the points of both curves, and the searches for lower electronic states (160 atoms): 184 s on one H100.", "HSE06 relaxation of the perfect supercell, and band edges in the primitive cell, in our DFT code (160 atoms): 12 s on one H200.", "HSE06 electron–phonon couplings with the band edges in our DFT code (160 atoms): 91 s on one H100.", "DD-r²SCAN in our DFT code: both charges' relaxations, the points of both curves, and the searches for lower electronic states (160 atoms): 206 s on one H100.", "DD-r²SCAN relaxation of the perfect supercell, and band edges in the primitive cell, in our DFT code (160 atoms): 15 s on one H100.", "HISS in our DFT code: both charges' relaxations, the points of both curves, and the searches for lower electronic states (160 atoms): 286 s on one H100.", "HISS relaxation of the perfect supercell, and band edges in the primitive cell, in our DFT code (160 atoms): 33 s on one H200.", "r²SCAN in our DFT code: both charges' relaxations, the points of both curves, and the searches for lower electronic states (160 atoms): 932 s on 32 vCPUs (Intel Xeon 6975P-C).", "r²SCAN relaxation of the perfect supercell, and band edges in the primitive cell, in our DFT code (160 atoms): 17 s on 32 vCPUs (AMD EPYC)."]}